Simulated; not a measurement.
{"formula": "In3VO7", "space_group": "Cmcm", "property": "band gap under pressure", "method": {"name": "r²SCAN, from cells of slightly less and more volume with the shape and atoms relaxed, at 0 K", "program": "dft", "known_error": "In our tests of r²SCAN on nine mostly stiff crystals without moments, the gap's dE/d ln V was on average 1.0 eV from the measured one and its dE/dP 7 meV per GPa, though a soft crystal's error per GPa can be many times that."}, "notes": ["The remaining notes are on the crystal's structure and ground state.", "The gap in r²SCAN is typically 20 to 30% too narrow, by our tests."], "caution": "Some of these results are doubtful; see the notes after them.", "structure": {"cell": {"a": 10.263, "b": 7.384, "c": 6.953}, "sites": [["In", "4c", 0, 0.4403, 0.25], ["In", "8d", 0.25, 0.25, 0], ["V", "4c", 0, 0.9779, 0.25], ["O", "4a", 0, 0, 0], ["O", "8e", 0.3652, 0, 0], ["O", "8g", 0.1268, 0.1952, 0.25], ["O", "8g", 0.1326, 0.8257, 0.25]], "relaxed_in": "r²SCAN", "starting_structure": "a calculated one from the Alexandria database"}, "values": {"gap_slope_with_pressure_meV_per_GPa": 0.4, "gap_slope_with_log_volume_eV": -0.06, "least_direct_gap_slope_with_log_volume_eV": 0.03, "hydrostatic_bulk_modulus_GPa": 157}, "ground_state": {"method": "r²SCAN", "program": "dft", "energy_above_hull_meV_per_atom": 66, "band_gap_eV": 1.73, "magnetic_order": "none"}, "notes_on_the_results": {"notes": ["With 2% less and more volume (steps of 0.02 in ln V), and the shape and atoms relaxed, the pressure changes by +3.28 and −3.02 GPa, which is a bulk modulus of 157 GPa. Each 1% of volume changes a by 0.30%, b by 0.58% and c by 0.12%.", "The r²SCAN gap changes by +1 meV when squeezed and by −2 meV when stretched, so dE/d ln V is −0.06 eV and dE/dP is 0.4 meV per GPa.", "The least direct gap changes by −2 meV when squeezed and by −1 meV when stretched, so its dE/d ln V is 0.03 eV and its dE/dP is −0.2 meV per GPa. The two sides differ, so that slope is rough.", "A slope of under 1 eV in the volume is within the method's error, so even its sign is unsure."]}, "run_times": {"this_property": ["r²SCAN relaxation in a fixed cell, 6 runs (22 atoms, 144 k-points): from 12 s (1 step) to 22 s (5 steps) on 16 vCPUs (AMD EPYC), summing to 95 s.", "r²SCAN single point with band energies, 3 runs (22 atoms, bands at 41 k-points): from 8 s (48 k-points) to 18 s (36 k-points) on 16 vCPUs, summing to 35 s.", "Together these used 35 vCPU-minutes."]}}